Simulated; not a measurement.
{"formula": "Cd2P2Se6", "space_group": "R-3", "property": "one free layer's structure and bands, and the energy to peel it off the crystal", "method": {"name": "r²SCAN+rVV10, with HSE06 for the gap that is marked so", "program": "dft", "known_error": "In our tests its exfoliation energies lay within the wide scatter of measurements for three crystals and 35% under the one measurement for a fourth, the gaps of 11 monolayers were on average a fifth narrower than tunnelling spectra give on a substrate (which itself narrows them), and the ionisation energies of three dichalcogenides were within 0.15 eV of the usual values on a substrate, so that with the narrow gaps their affinities came out 0.4 to 0.6 eV too large, while wide-gap BN's ionisation energy was 1.5 eV too small. Those tests were all without HSE06."}, "notes": ["The layer's values leave out spin–orbit coupling.", "The shortest contact between the crystal's layers is Se–Se.", "The layer was relaxed with about 14 Å of vacuum between its images, keeping its symmetry, and wasn't tested for distortions or unstable vibrations. Its cell is converged to about 0.3% by its stress, with any steps made between relaxations in fixed cells.", "The space group and the ground state are the bulk crystal's, as are the sizes of the errors in the later notes, though their warnings about the method hold for the layer too.", "The remaining notes are on the crystal's structure and ground state.", "The gap in r²SCAN+rVV10 is typically 20 to 30% too narrow, by our tests."], "caution": "Some of these results are doubtful; see the notes after them.", "structure": {"free_layer": {"layer_group_in_its_standard_setting": "p-31m", "cell": {"a": 6.519, "b": 6.519, "gamma": 120.0}, "columns": ["element", "x", "y", "height_Å"], "atoms": [["Cd", 0.3333, 0.6667, 0.0], ["Cd", 0.6667, 0.3333, 0.0], ["P", 0.0, 0.0, -1.131], ["P", 0.0, 0.0, 1.131], ["Se", 0.0, 0.6786, -1.77], ["Se", 0.3214, 0.3214, -1.77], ["Se", 0.6786, 0.0, -1.77], ["Se", 0.0, 0.3214, 1.77], ["Se", 0.3214, 0.0, 1.77], ["Se", 0.6786, 0.6786, 1.77]], "relaxed_in": "r²SCAN+rVV10"}, "bulk_crystal": {"cell": {"a": 6.519, "c": 20.222}, "sites": [["Cd", "6c", 0, 0, 0.1721], ["P", "6c", 0, 0, 0.4441], ["Se", "18f", 0.013, 0.3281, 0.5875]], "relaxed_in": "r²SCAN+rVV10", "starting_structure": "a calculated one from the Materials Project"}}, "values": {"exfoliation_energy_meV_per_Å2": 16.4, "exfoliation_energy_meV_per_atom": 60, "layer_band_gap_eV": 1.86, "layer_gap_is_direct": false, "layer_least_direct_gap_eV": 2.21, "layer_valence_top_at": "K", "layer_conduction_bottom_at": "Γ", "layer_band_gap_hse06_eV": 2.37, "layer_ionisation_energy_eV": 5.89, "layer_electron_affinity_eV": 4.04, "layer_magnetic_order": "none", "layer_thickness_between_outermost_nuclei_Å": 3.54, "layer_strain_when_freed_percent": 0.0, "layer_spacing_in_the_crystal_Å": 6.74, "shortest_contact_between_layers_Å": 3.86}, "ground_state": {"method": "r²SCAN+rVV10", "program": "dft", "energy_above_hull_meV_per_atom": 0, "magnetic_order": "none"}, "notes_on_the_results": {"notes": ["Where the edges lie is less sure than the gap, since other valleys may come close.", "In HSE06, by the DFT code, at the same positions and without spin–orbit coupling, the layer's gap is 2.37 eV, indirect by 0.34 eV. The crystal's gap in HSE06 is 2.14 eV."]}, "run_times": {"this_property": ["r²SCAN+rVV10 single point, 11 runs (10 atoms): from 10 s to 20 s (both of those: 4×4×4 k-mesh) on 4 vCPUs (AMD EPYC), summing to 2.5 min.", "r²SCAN+rVV10 relaxation in a fixed cell (10 atoms, 16 k-points, cell with vacuum, 5 steps): 11 s on 16 vCPUs (AMD EPYC).", "r²SCAN+rVV10 relaxation in a fixed cell (10 atoms, 16 k-points, cell with vacuum, 5 steps): 22 s on 4 vCPUs (AMD EPYC).", "r²SCAN+rVV10 single point with band energies, 2 runs (10 atoms, 16 k-points, cell with vacuum): 15 s (bands at 10 k-points) and 18 s (bands at 18 k-points) on 4 vCPUs (AMD EPYC).", "HSE06 single point with band energies (10 atoms, 32 k-points, bands at 3 k-points, cell with vacuum): 34 s on 32 vCPUs (AMD EPYC).", "HSE06 single point with band energies (10 atoms, 50 k-points, bands at 4 k-points): 17 s on 16 vCPUs (AMD EPYC).", "Together these used 39 vCPU-minutes."]}}